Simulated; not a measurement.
{"formula": "Sc2CSe", "space_group": "R-3m", "property": "optical response and colour of a metal", "method": {"name": "r²SCAN", "program": "dft", "known_error": "In our tests on 21 metals, its reflectance near 633 nm missed the measured one by 4 percentage points in the median, but by 19 to 28 in copper, TiN and AuAl₂, and in an earlier test by 38 in VN."}, "notes": ["The spectrum is that of independent particles, without local fields or spin–orbit coupling. The free electrons' damping isn't calculated, but taken as 0.1 eV. The transitions between bands are smeared by 0.1 eV, and their lifetimes, which would smooth peaks and dips, are left out.", "A reflectance is a flat surface's at normal incidence, and the colour is that of its mirror reflection in daylight. They and ε are means over polarisations. The film is free-standing and has that mean ε, and the sunlight is AM1.5G. The sphere is far smaller than the wavelength, and a value for a range is a mean over photon energy. The dip is the lowest clear local minimum from 390 to 750 nm, and its place is only rough."], "caution": "Some of these results are doubtful; see the notes after them.", "structure": {"cell": {"a": 3.509, "c": 18.384}, "sites": [["Sc", "6c", 0, 0, 0.2675], ["C", "3a", 0, 0, 0], ["Se", "3b", 0, 0, 0.5]], "relaxed_in": "r²SCAN", "starting_structure": "a calculated one from the Alexandria database"}, "values": {"unscreened_plasma_energy_of_free_electrons_eV": null, "polarisation_of_plasmon_and_onset": "none, as they are those of the mean ε", "lowest_plasmon_eV": null, "interband_onset_eV": null, "reflectance_percent": {"450 nm": 38, "550 nm": 39, "633 nm": 40, "650 nm": 40}, "permittivity_at_633_nm": {"ε1": 13, "ε2": 11}, "dip_in_reflectance": {"wavelength_nm": 400, "reflectance_percent": 31}, "interband_ε2": {"0.5 eV": 0.02, "0.75 eV": 0.22, "1 eV": 3.9, "1.25 eV": 6.1, "1.5 eV": 7.4, "2 eV": 11, "3 eV": 7.6, "5 eV": 9.2}, "colour_CIELAB": {"L*": 69, "a*": 0, "b*": 3, "C*": 3}, "sunlight_absorbed_by_an_opaque_piece_percent": 63, "daylight_through_a_10_nm_film_percent": 35, "width_of_hyperbolic_range_eV": 0.0, "absorption_of_a_small_sphere_in_water_um2_per_um3": {"400 to 700 nm": 12, "700 to 1350 nm": 2.3}, "mean_interband_ε2_from_800_to_2500_nm": 3.6}, "ground_state": {"method": "r²SCAN", "program": "dft", "energy_above_hull_meV_per_atom": 7, "magnetic_order": "none"}, "notes_on_the_results": {"notes": ["In this method it is a semimetal, whose few free carriers depend on how the Fermi level is smeared. Their plasma energy comes out about 1.2 eV (1.3 across c and 1.1 along c), which is too rough to count as a value, and the plasmon gets none either.", "Up to 8 eV, the mean ε₂ of the transitions between bands has local peaks of 12 at 2.2 eV, 10 at 4.4 eV and 11 at 5.5 eV. It is already over 1 at 0.3 eV, the lowest energy that is looked at, so no onset is given. But it falls under 1 higher up. Counting only energies below 5 eV, it stays there longest from 0.32 eV, and that stretch ends at 0.85 eV.", "Between 0.5 and 5 eV, a small sphere of it in water absorbs with its most prominent peak at 2.88 eV, where its cross-section for each volume is 20 μm² per μm³ and ε is 3.0 + 7.6i for the polarisation that absorbs most. By 5 eV that cross-section has risen further, to 37. The sphere's plasmon needs ε₁ near −3.5 and a small ε₂.", "From 6.10 eV to 7.23 eV, ε₁ is negative for one polarisation and positive for another, and that is the widest of several such stretches. But to count as hyperbolic it has to be larger in size than ε₂ in both, and no such range is 0.05 eV wide. Within that stretch it comes nearest at 6.41 eV, where ε is −0.95 + 6.5i across c and 0.99 + 6.7i along c.", "The remaining notes are on the crystal's structure and ground state.", "The crystal lies 7 meV per atom above another structure of this formula, one from OQMD in space group P6_3/mmc."]}, "run_times": {"this_property": ["r²SCAN single point with independent-particle optics (4 atoms, 864 k-points, 53 bands, k·p interpolation between the k-points): 23 s on 4 vCPUs (Intel Xeon)."]}}